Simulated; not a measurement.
{"formula": "C12H8Ag2N8O6", "space_group": "C2/c", "property": "orbital make-up of the electronic states", "method": {"name": "r²SCAN+rVV10, with Löwdin's projections of the states", "program": "our DFT code", "known_error": "In our tests on 61 crystals, our DFT code and VASP agreed within 0.05 eV on a centre and 1 point on a share nine times in ten, but another choice of orbitals often changes a share by 10 to 60% of itself, and typically moves a centre by 0.1 eV, or by 0.3 for an early metal's d and 0.7 for a metal's p."}, "notes": ["Our DFT code projects the states on free atoms' orbitals, made orthogonal by Löwdin's method, and our own script averages over energy, so counts and shares are approximate.", "A shell's centre is the mean energy of the middle 80% of its filled states, over all its element's atoms, and its marks are the means around their 10% and 90% points. Its count includes its share of the bonds, so a formally empty shell has one too.", "What a shell has below the lowest energy that is counted, as in the 2s bands of N, O and F, is left out, so its count can be short.", "Energies are from the valence-band top, and states are counted down to −12 eV. A shell may have gaps between its marks, so its centre is a mean and needn't be a level. Weight in a distant band can pull a mark far out, and the centre too.", "The shares of the highest filled and the lowest empty state are means over any states that are degenerate with them. Those within 0.3 eV can differ, since a flatter band nearby can outweigh that state.", "The rest of the states lies in shells that aren't named, such as most elements' outer s, or in no orbital, as between the atoms. Most metals' empty p shells aren't projected on, so their neighbours' counts and shares take in part of that weight.", "The remaining notes are on the crystal's structure and ground state.", "r²SCAN+rVV10 puts Cu's and Ag's filled d levels too high, so such a compound's gap is typically 0.6 to 1.1 eV too narrow, and can close."], "values": {"filled_shells": {"Ag 4d": {"electrons_per_atom": 9.8, "centre_eV": -2.14, "lower_mark_eV": -3.9, "upper_mark_eV": -0.7}, "C 2p": {"electrons_per_atom": 2.4, "centre_eV": -6.13, "lower_mark_eV": -9.4, "upper_mark_eV": -2.4}, "O 2p": {"electrons_per_atom": 4.5, "centre_eV": -3.95, "lower_mark_eV": -9.0, "upper_mark_eV": -1.1}, "N 2p": {"electrons_per_atom": 2.9, "centre_eV": -5.94, "lower_mark_eV": -9.5, "upper_mark_eV": -2.2}, "H 1s": {"electrons_per_atom": 0.6, "centre_eV": -6.95, "lower_mark_eV": -9.4, "upper_mark_eV": -4.5}}, "shares_within_0.3_eV_of_the_valence_band_top_percent": {"Ag 4d": 45, "N 2p": 27, "C 2p": 8, "O 2p": 7, "H 1s": 1, "the rest": 11}, "shares_within_0.3_eV_of_the_conduction_band_bottom_percent": {"C 2p": 49, "N 2p": 42, "Ag 4d": 3, "O 2p": 1, "the rest": 4}, "shares_of_the_highest_filled_state_percent": {"Ag 4d": 42, "N 2p": 29, "C 2p": 10, "O 2p": 4, "H 1s": 2, "the rest": 12}, "shares_of_the_lowest_empty_state_percent": {"C 2p": 57, "N 2p": 35, "Ag 4d": 3, "O 2p": 1, "the rest": 4}}, "structure": {"cell": {"a": 10.65, "b": 9.793, "c": 14.154, "beta": 92.88}, "sites": [["Ag", "8f", 0.0988, 0.0597, 0.3874], ["C", "8f", 0.0549, 0.3033, 0.0412], ["C", "8f", 0.0575, 0.3621, 0.7744], ["C", "8f", 0.1106, 0.2357, 0.7985], ["C", "8f", 0.1514, 0.3975, 0.0353], ["C", "8f", 0.1722, 0.1836, 0.1529], ["C", "8f", 0.2302, 0.2222, 0.8538], ["O", "8f", 0.1427, 0.1009, 0.5715], ["O", "8f", 0.1793, 0.3579, 0.3515], ["O", "8f", 0.2051, 0.3101, 0.5941], ["N", "8f", 0.0546, 0.1171, 0.7742], ["N", "8f", 0.0657, 0.1966, 0.1003], ["N", "8f", 0.223, 0.1831, 0.6046], ["N", "8f", 0.2411, 0.1153, 0.9129], ["H", "8f", 0.0306, 0.31, 0.5036], ["H", "8f", 0.1048, 0.4563, 0.7954], ["H", "8f", 0.1449, 0.4825, 0.9862], ["H", "8f", 0.1803, 0.0966, 0.2002]], "relaxed_in": "r²SCAN+rVV10", "starting_structure": "a measured one from the Crystallography Open Database"}, "ground_state": {"method": "r²SCAN+rVV10", "program": "our DFT code", "energy_above_hull_meV_per_atom": 487, "magnetic_order": "none"}, "run_times": {"this_property": ["Our DFT code, r²SCAN+rVV10 single point with density of states (72 atoms, 48 k-points, 256-point k-mesh for the density of states): 5.7 min on 16 vCPUs (AMD EPYC)."]}}